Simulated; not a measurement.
{"formula": "Cs3KOBr2", "space_group": "Immm", "property": "spin–orbit splittings at the band edges", "method": {"name": "r²SCAN with spin–orbit coupling", "program": "dft", "known_error": "In our tests on 11 semiconductors with no atom heavier than tellurium, r²SCAN's split-off energies were typically 5% under the measured ones (in Carrier and Wei, arXiv:cond-mat/0403409), while its gaps are usually too narrow, and its spin splittings have had only one test against measurement (Sakano et al., arXiv:1205.3005)."}, "notes": ["The bands, and so the gap, were made self-consistent with spin–orbit coupling, with no atom moved.", "The crystal has an inversion, which with time reversal keeps every level twofold, so no band's spins are split."], "caution": "The crystal's structure or ground state is in some doubt; see the notes after the results.", "values": {"r²SCAN_gap_without_the_coupling_eV": 1.08, "r²SCAN_gap_with_the_coupling_eV": 1.08, "valence_top_at": "Γ", "conduction_bottom_at": "Γ", "valence_spin_splitting_meV": 0, "valence_spin_splitting_coefficient_α_eV_Å": 0, "conduction_spin_splitting_meV": 0, "conduction_spin_splitting_coefficient_α_eV_Å": 0}, "structure": {"cell": {"a": 5.222, "b": 5.658, "c": 18.097}, "sites": [["Cs", "2a", 0, 0, 0], ["Cs", "4j", 0.5, 0, 0.3453], ["K", "2c", 0.5, 0.5, 0], ["O", "2d", 0.5, 0, 0.5], ["Br", "4j", 0.5, 0, 0.1392]], "relaxed_in": "r²SCAN+rVV10", "starting_structure": "a calculated one from the Alexandria database"}, "ground_state": {"method": "r²SCAN+rVV10", "program": "dft", "energy_above_hull_meV_per_atom": 40, "magnetic_order": "none"}, "notes_on_the_results": {"notes": ["Without the coupling, neither edge is a threefold level that lies clear of the other bands, so no split-off energy is given.", "The remaining notes are on the crystal's structure and ground state.", "At its size, the gap in r²SCAN+rVV10 is typically 20 to 40% too narrow, by our tests, and can be under half the real one."]}, "run_times": {"this_property": ["r²SCAN single point, 2 runs (7 atoms): 6 s (36 k-points) and 12 s (147 k-points) on 4 vCPUs (Intel Xeon).", "r²SCAN single point with band energies, 2 runs (7 atoms, 36 k-points): 7 s (bands at 4 k-points) and 12 s (bands at 62 k-points) on 4 vCPUs (Intel Xeon).", "r²SCAN+SOC single point with band energies (7 atoms, 36 k-points, with a search for the band edges over many further k-points): 6 s on 16 vCPUs (Intel Xeon).", "Together these used 4.1 vCPU-minutes."]}}